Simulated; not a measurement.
{"formula": "Nb2Ru3Ge2", "space_group": "R3m", "property": "spin–orbit splittings at the band edges", "method": {"name": "r²SCAN with spin–orbit coupling", "program": "dft", "known_error": "In our tests on 11 semiconductors with no atom heavier than tellurium, r²SCAN's split-off energies were typically 5% under the measured ones (in Carrier and Wei, arXiv:cond-mat/0403409), while its gaps are usually too narrow, and its spin splittings have had only one test against measurement (Sakano et al., arXiv:1205.3005)."}, "notes": ["The bands, and so the gap, were made self-consistent with spin–orbit coupling, with no atom moved.", "Coordinates of k are in the reciprocal axes of the conventional cell.", "The remaining notes are on the crystal's structure and ground state.", "In an intermetallic compound, boride, carbide or silicide of a transition metal, the gap in r²SCAN can be too wide as well as too narrow."], "caution": "Some of these results are doubtful; see the notes after them.", "values": {"r²SCAN_gap_without_the_coupling_eV": 0.27, "r²SCAN_gap_with_the_coupling_eV": 0.25, "valence_top_at": "Γ", "conduction_bottom_at": "zone-boundary point k = (0, 0.5, 1)", "valence_spin_splitting_meV": 0, "valence_spin_splitting_coefficient_α_eV_Å": 0.06, "conduction_spin_splitting_meV": 0, "conduction_spin_splitting_coefficient_α_eV_Å": 0.05}, "structure": {"cell": {"a": 4.29, "c": 20.887}, "sites": [["Nb", "3a", 0, 0, 0], ["Nb", "3a", 0, 0, 0.4899], ["Ru", "3a", 0, 0, 0.1223], ["Ru", "3a", 0, 0, 0.6185], ["Ru", "3a", 0, 0, 0.8713], ["Ge", "3a", 0, 0, 0.2527], ["Ge", "3a", 0, 0, 0.7411]], "relaxed_in": "r²SCAN", "starting_structure": "a calculated one from the Open Quantum Materials Database"}, "ground_state": {"method": "r²SCAN", "program": "dft", "energy_above_hull_meV_per_atom": 0, "magnetic_order": "none"}, "notes_on_the_results": {"notes": ["r²SCAN's gap with the coupling, 0.25 eV, is well under HSE06's with spin–orbit coupling, 0.68, which can make the spin splittings many times too large.", "Without the coupling, the valence edge at Γ has three levels within 61 meV. With it, the second pair of levels there lies 42 meV lower than the first, and the third 83 meV lower. The closest fit to one threefold level has a split-off energy of 48 meV, with the reverse of the coupling's sign in p orbitals. That doesn't count as a value, since unrelated levels can fit so small an energy by chance.", "Without the coupling, the conduction edge isn't a threefold level that lies clear of the other bands, so it gets no split-off energy.", "Spins at the valence edge: the band's two branches lie within 1 meV of each other. Near Γ they part by 2αk, with a linear coefficient α of 0.06 eV Å along [0 0 1] and next to nothing across it. The two branches carry next to no spin.", "Spins at the conduction edge: the band's two branches lie within 1 meV of each other. Near the zone-boundary point k = (0, 0.5, 1) they part by 2αk, with a linear coefficient α of 0.05 eV Å roughly across [1 2 0] and next to nothing along it. The spins circle round the point at right angles to k, in Rashba's pattern. Their component along any one axis makes up at most 54% of their squared length, with each direction of k weighted by its splitting squared. The points that are equivalent to it, or nearly, have other axes, and over them all the share is 42%. Rashba's pattern makes up 89% of the spins' squared length, with the same weights."]}, "run_times": {"this_property": ["r²SCAN+SOC single point with band energies (7 atoms, 196 k-points, with a search for the band edges over many further k-points): 16 s on 16 vCPUs (AMD EPYC)."]}}